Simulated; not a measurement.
{"formula": "La2CuTiS5", "space_group": "Cmc2_1", "property": "magnetic ordering temperature, exchange couplings and magnons", "method": {"name": "r²SCAN linear response, with a classical Monte Carlo", "program": "The DFT code and UppASD 6.0.2"}, "notes": ["These values belong to the calculated collinear order, which may well not be the real one, and another order would have others.", "The spins are turned slightly, with all the electrons free to relax, and the energy is mapped on E = −Σ J e·e over pairs of unit vectors, so a positive J favours parallel spins.", "The model leaves out anisotropy, which can hold a collinear order against a small gain.", "The Curie–Weiss temperature is much rougher than an ordering temperature, and can have the wrong sign where couplings compete.", "A coupling's neighbours are the number of such pairs that an atom of its first site has, on average.", "With the same couplings, quantum spins S would have mean-field and Curie–Weiss temperatures (S + 1)/S times as large as these classical ones.", "The remaining notes are on the crystal's structure and ground state.", "r²SCAN can choose the wrong magnetic order, or give one to a crystal that really has none."], "caution": "Some of these results are doubtful; see the notes after them.", "values": {"neel_temperature_K": null, "mean_field_temperature_K": 110, "curie_weiss_temperature_K": -118, "model_keeps_the_order": false, "magnon_bandwidth_meV": null, "mean_spins_with_what_they_induce_μB": {"Ti": 0.81}, "chief_couplings": [{"pair": "Ti–Ti", "distance_Å": 3.91, "neighbours": 2, "spins": "opposed", "J_meV": -14.5}, {"pair": "Ti–Ti", "distance_Å": 6.37, "neighbours": 4, "spins": "half opposed", "J_meV": -0.32}, {"pair": "Ti–Ti", "distance_Å": 7.82, "neighbours": 2, "spins": "parallel", "J_meV": -0.33}, {"pair": "Ti–Ti", "distance_Å": 8.55, "neighbours": 2, "spins": "opposed", "J_meV": 0.06}]}, "structure": {"cell": {"a": 3.908, "b": 16.566, "c": 11.48}, "sites": [["La", "4a", 0, 0.1168, 0], ["La", "4a", 0, 0.128, 0.3845], ["Cu", "4a", 0, 0.434, 0.2494], ["Ti", "4a", 0, 0.1914, 0.6823], ["S", "4a", 0, 0.0513, 0.6478], ["S", "4a", 0, 0.2922, 0.036], ["S", "4a", 0, 0.3055, 0.3294], ["S", "4a", 0, 0.3474, 0.6887], ["S", "4a", 0, 0.4983, 0.9208]], "relaxed_in": "r²SCAN", "starting_structure": "a calculated one from the Alexandria database"}, "ground_state": {"method": "r²SCAN", "program": "dft", "energy_above_hull_meV_per_atom": 14, "magnetic_order": "antiferromagnetic"}, "notes_on_the_results": {"notes": ["In this calculation it is an insulator.", "All of one atom's couplings add up to: Ti +28.4 meV. In such a sum each counts as positive where it favours this order. The model fades them out between 7 and 14 Å, and each sum is of the faded ones, though the chief couplings are given whole. In the model, parallel spins lie 29 meV per spin above this order, with the structure held.", "Cooled in UppASD, the model ends in a spiral or canted state, 0.09 meV per spin below this order. That gain is 0.6% of the cooled state's energy. In that state the Ti–Ti pairs at 6.37 Å that are opposed in this order have a mean cosine of +0.01, and the Ti–Ti pairs at 6.37 Å that are parallel in this order have a mean cosine of −0.01.", "In a classical Monte Carlo (UppASD) the cooled state orders at 4.8 K, against 110 K in mean field. Since that state isn't the collinear order that was calculated, only the mean-field figure, which is nearly the same for both, is given as a value. Its couplings of over a twentieth of the strongest join the spins only into chains. The Monte Carlo's figure then rests on what little holds the order together, and on the shape of the sample that was simulated, so it isn't given as a value. Whether and where the real crystal orders would also depend on quantum fluctuations and on the anisotropy, which is left out.", "The response is on a k-mesh of 40 points, with a smearing of 0.05 eV.", "The remaining notes are on the crystal's structure and ground state.", "Without a U, the gap in r²SCAN of a compound with moments on an open d shell can be several times too narrow."]}, "run_times": {"this_property": ["r²SCAN single point (36 atoms, 24 k-points, spin-polarised, light settings): 31 s on 16 vCPUs (AMD EPYC).", "r²SCAN single point with exchange couplings (36 atoms, 40 k-points, spin-polarised): 17 min on 16 vCPUs (Intel Xeon).", "UppASD, classical Heisenberg Monte Carlo temperature scan with the model's ground state (4 spins and 112 couplings per cell, supercells of some thousands of spins): 3.0 min on 2 vCPUs (AMD EPYC).", "Together these used 4.8 vCPU-hours."]}}